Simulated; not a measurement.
{"formula": "HfMn4Sn", "space_group": "F-43m", "property": "plasma frequency and Fermi velocity", "method": {"name": "r²SCAN", "program": "The DFT code and BoltzTraP2 26.3.1", "known_error": "In our tests on 28 metals, its plasma frequencies missed the measured ones by 13% in the median and were mostly too high, most of all in the magnets Fe and FeSn, at 1.7 and 2.6 times the measured."}, "notes": ["BoltzTraP2 interpolated the bands from 700 irreducible k-points. The sums over the Fermi surface are at 300 K, without spin–orbit coupling, averaged over magnetic domains. The plasma frequency is Drude's, unscreened. All electrons are taken to have one mean free path λ, which isn't calculated. Correlations that make electrons heavier are left out.", "These are the figures of the magnetic order that is given, and can change much with that order.", "The remaining notes are on the crystal's structure and ground state.", "r²SCAN can give a metal moments that are too large, or that the real one lacks, and can choose the wrong order.", "r²SCAN's large moments on Mn made several metals' volumes over 5% too large in our tests."], "caution": "The crystal's structure or ground state is in some doubt; see the notes after the results.", "structure": {"cell": {"a": 7.239}, "sites": [["Hf", "4a", 0, 0, 0], ["Mn", "16e", 0.6246, 0.6246, 0.6246], ["Sn", "4c", 0.25, 0.25, 0.25]], "relaxed_in": "r²SCAN", "starting_structure": "a calculated one from the Alexandria database"}, "values": {"plasma_frequency_eV": 2.14, "rms_fermi_velocity_1e5_m_per_s": 2.08, "resistivity_times_mean_free_path_1e-16_ohm_m2": 24.0}, "ground_state": {"method": "r²SCAN", "program": "dft", "energy_above_hull_meV_per_atom": 61, "magnetic_order": "antiferromagnetic"}, "notes_on_the_results": {"notes": ["On their own k-mesh, these sums have 0.64 states per eV and atom at the Fermi level.", "The remaining notes are on the crystal's structure and ground state.", "In its magnetic order, a distortion strains the crystal by up to 1.1% and shifts atoms by up to 0.03 Å, which is averaged out in the structure that is given."]}, "run_times": {"this_property": ["r²SCAN single point with band energies, 8 runs (12 atoms, 490 k-points, spin-polarised): from 29 s (bands at 120 k-points) to 70 s (bands at 320 k-points) on 16 vCPUs (AMD EPYC), summing to 7.6 min.", "BoltzTraP2, band interpolation and Boltzmann transport, 4 runs (12 atoms, 14 bands): from 4 s (50 irreducible k-points) to 8 s (700 irreducible k-points) on 4 vCPUs (AMD EPYC), summing to 22 s.", "Together these used 2.0 vCPU-hours."]}}